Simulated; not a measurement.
{"formula": "B2SO6", "space_group": "Ibam", "property": "band gap", "method": {"name": "HSE06, without phonons or spin–orbit coupling, but for the values that name the coupling", "program": "dft"}, "values": {"band_gap_eV": 8.77, "gap_type": "direct", "valence_top_at": "Γ", "conduction_bottom_at": "Γ", "least_direct_gap_eV": 8.77, "band_gap_with_spin_orbit_eV": 8.77}, "structure": {"cell": {"a": 4.415, "b": 9.622, "c": 8.169}, "sites": [["B", "8j", 0.1111, 0.1844, 0], ["S", "4a", 0, 0, 0.25], ["O", "8j", 0.1998, 0.7979, 0], ["O", "16k", 0.2054, 0.0861, 0.1488]], "relaxed_in": "r²SCAN", "starting_structure": "a calculated one from the Alexandria database"}, "ground_state": {"method": "r²SCAN", "program": "dft", "energy_above_hull_meV_per_atom": 34, "band_gap_eV": 7.41, "magnetic_order": "none"}, "notes_on_the_results": {"notes": ["Spin–orbit coupling doesn't change the gap in r²SCAN on this structure, and so is taken not to change HSE06's."], "on_the_method": {"known_error": "In our tests on 19 crystals other than halides to which it gave over 6 eV, HSE06 missed the measured gap, mostly an edge of absorption, by 0.65 eV on average, and was usually too narrow."}}, "run_times": {"this_property": ["HSE06 single point with band energies (18 atoms, 45 k-points, bands at 7 k-points): 18 s on 16 vCPUs (AMD EPYC).", "r²SCAN+SOC single point with band energies (18 atoms, 72 k-points, with a search for the band edges over many further k-points): 13 s on 16 vCPUs (AMD EPYC).", "Together these used 8.3 vCPU-minutes.", "Of these, the runs added for a study of the band edges with spin–orbit coupling (methods run: r²SCAN+SOC) used 3.5 vCPU-minutes.", "A calculation may also rest on runs that weren't added for it."]}}